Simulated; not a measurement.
{"subject": "Diffusion of one Mg adatom on bare NiSi(010), in the setting Pnma, whose b is the shortest axis", "series": ["Adatoms on bare NiSi(010), in the setting Pnma, whose b is the shortest axis, in which the adatom changes", "Mg adatoms on bare faces of compounds and semiconductors, in which the substrate changes"], "substrate": "The cell has Ni₄₀Si₄₀ and one adatom, in 10.18 × 11.09 Å at 90°, and is 22.1 Å high. The slab was cut from the bulk crystal, with 5 atomic layers. The lowest 2 are held at the bulk's places. Its lattice constants are r²SCAN+rVV10's. This five-layer slab takes a (1×2) distortion of up to 0.5 Å, which is calculated and not a measured one, and an adsorbate can change it. So a structure in which the slab's atoms have moved far can count some of that gain as binding. The clean slab was relaxed in each semilocal method, also from one random shake, which found nothing lower by over 0.02 eV.", "method": {"r²SCAN+rVV10": "Plane-wave PAW in the DFT code, with a cutoff of 510 eV (the middle of a smooth one), 3 × 3 k-points centred on Γ, Gaussian smearing of 0.15 eV extrapolated to zero, and a dipole correction. Sites and saddles were run without spin, unless a test of each found a lower magnetic state. Each site and saddle is converged to 0.03 eV/Å on DFT's own forces, and each saddle's DFT curvature along its path is negative or nearly zero, unless a doubt says otherwise. Forces had an SCF tolerance of 1e-6 eV an atom, which is looser than the default. Each energy had the default, and the program's search for lower electronic states.", "rev-vdW-DF2": "Converged in the same way in the same cell, with a cutoff of 420 eV. Its points began at r²SCAN+rVV10's, and it had no search of its own for other sites or paths.", "RPBE": "Converged in the same way in the same cell, with a cutoff of 420 eV. Its points began at r²SCAN+rVV10's, and it had no search of its own for other sites or paths.", "search": "The learned potential PET-OMat-S v1.0.0 and then PET-MAD-S v1.6.0, corrected to this case's 43 r²SCAN+rVV10 points, proposed the structures. From 25 unlike places it found 2 sites and traced 5 paths between sites. Exchange with the surface's atoms isn't covered. Every energy here is DFT's, but which sites a saddle joins, and the stability of each point in other directions, rest on that corrected potential.", "left_out": "The energies have no zero-point or thermal part, and no spin–orbit coupling. The cell is neutral, and the surface has no defects but those named."}, "known_errors": ["Against 87 measured barriers on flat faces, mostly of metals, r²SCAN+rVV10's median error is 26% (0.08 eV), more often too high than too low, which misses our mark of 20%. Between cases that share an adatom or a substrate and differ by over 0.1 eV, it has the right order in 169 of 186 pairs, with a mean error of 47% of the mean difference. The measurements have errors too, and those of different laboratories sometimes differ severalfold. Only 9 of them aren't on metals (Ge(001), Si(001), TiO2(110), graphene), and there the median error is 31% (0.09 eV), or 26% in PBEsol.", "Against 26 measured adsorption energies of metal atoms, nearly all on metals, r²SCAN+rVV10's median error is 26% (0.53 eV; always guessing the measured median gives 15%), and it binds too strongly in 21. That misses our mark of 10%.", "A harder search from other starts, begun on another potential, was made for 19 random cases of this sort (4 slower ones, on the less symmetric faces above all, had not ended, and may do worse). It changed 1 of 18 barriers by over 0.03 eV (+0.12 eV), and 3 more had a value in only one of the searches. Rearranged structures are only met by chance, and it met one over 0.1 eV below the usual search's lowest in 4 of those cases. In one its lowest site was 0.1 eV (3%) lower.", "Thicker or wider slabs of this sort weren't tried with an adatom."], "meanings": "An adsorption energy is from the clean slab and the free atom, and is negative where the atom binds. A barrier for hopping is the highest saddle on the lowest route that was found from the adatom's lowest site to a copy of it, less that site's energy. A structure counts as rearranged, and not as a site, if an atom of the slab has left its place, or if the adatom lies over 2 Å below where it would touch the slab from above (by covalent radii).", "doubts": ["Some of these results are doubtful; see the notes after them."], "energies_eV": {"barrier for hopping, in the easiest direction": {"r²SCAN+rVV10": 0.577, "rev-vdW-DF2": 0.513, "RPBE": 0.536}, "barrier for hopping, in any other direction": {"r²SCAN+rVV10": 1.078, "rev-vdW-DF2": 0.881, "RPBE": 0.978}, "adsorption energy": {"r²SCAN+rVV10": -2.691, "rev-vdW-DF2": -2.221, "RPBE": -2.0}}, "agreement_between_methods": ["The barrier for hopping spans 0.064 eV among these 3 methods, or 12% of their mean size.", "The adsorption energy spans 0.691 eV among these 3 methods, or 30% of their mean size.", "They agree on the sign of each energy that more than one of them gives."], "rates_per_second": {"about": "At 25, 100, 250 and 400 °C, for crossing one copy of that saddle from the site that its barrier counts from, by transition-state theory with no tunnelling or recrossing. Every method takes r²SCAN+rVV10's prefactors, which treat the adatom alone, on a held slab, as a quantum harmonic oscillator. The prefactors haven't been checked against measurements, and an error of 0.1 eV in a barrier changes a rate 49-fold at 25 °C and 5.6-fold at 400 °C.", "hopping, in the easiest direction": {"prefactor": "4.5e12, 4.4e12, 4.4e12, 4.4e12 (from vibrations of 5.5, 5.8 and 6.8 THz at the site, and 6.3 and 7.9 THz across the saddle)", "r²SCAN+rVV10": "7.9e2, 7.2e4, 1.2e7, 2.1e8", "rev-vdW-DF2": "9.5e3, 5.2e5, 5.1e7, 6.4e8", "RPBE": "3.9e3, 2.6e5, 3.0e7, 4.3e8", "fastest_over_slowest": "12, 7.3, 4.1, 3"}, "hopping, in any other direction": {"prefactor": "6.7e12, 6.6e12, 6.6e12, 6.5e12 (from vibrations of 5.5, 5.8 and 6.8 THz at the site, and 4.4 and 7.7 THz across the saddle)", "r²SCAN+rVV10": "4.0e-6, 1.8e-2, 2.7e2, 5.6e4", "rev-vdW-DF2": "8.6e-3, 8.4e0, 2.1e4, 1.7e6", "RPBE": "2.0e-4, 4.1e-1, 2.5e3, 3.1e5", "fastest_over_slowest": "2.1e3, 4.6e2, 79, 30"}}, "routes_in_r²SCAN+rVV10": {"barrier for hopping, in the easiest direction": "On the corrected potential the route has 2 moves, of 3.1 and 3.1 Å, and advances by (5.1, 0.0) Å.", "barrier for hopping, in any other direction": "On the corrected potential the route has 4 moves, of 4.5, 3.1, 4.5 and 3.1 Å, and advances by (0.0, -11.1) Å."}, "sites_and_saddles_in_r²SCAN+rVV10": {"lowest site": {"nearest_neighbours_A": "1 Ni at 2.54, 1 Si at 2.59, 1 Si at 2.64, 1 Si at 2.94, 1 Ni at 2.98", "height_over_the_clean_slab's_outermost_atom_A": 1.24, "most_displaced_atom_of_the_slab": "Si, by 0.92 Å, with its neighbours 1 Ni at 2.24, 1 Ni at 2.35, 1 Si at 2.47, 1 Ni at 2.52, 1 Ni at 2.54, 1 Mg at 2.59 Å", "adatom's_Bader_charge_e": 1.44, "adatom's_Hirshfeld_moment_muB": 0.0, "change_in_the_work_function_eV": -0.36, "atoms_around_the_adatom_A": "Mg 0.00 0.00 0.00; Ni 1.09 1.89 -1.29; Si 0.25 -2.35 -1.07; Si -2.36 0.36 -1.13; Si -0.48 1.02 -2.71; Ni 1.17 -0.61 -2.68; Si 2.75 0.45 -1.18; Ni -1.34 -1.22 -2.67; Ni -1.42 2.61 -1.28"}, "saddle of the hop in the easiest direction": {"energy_over_the_lowest_site_eV": 0.577, "nearest_neighbours_A": "2 Si at 2.53, 1 Ni at 3.19", "height_over_the_clean_slab's_outermost_atom_A": 1.74, "most_displaced_atom_of_the_slab": "Si, by 0.91 Å, with its neighbours 1 Ni at 2.24, 1 Ni at 2.33, 1 Ni at 2.42, 1 Si at 2.43, 1 Ni at 2.52, 1 Mg at 2.53 Å", "adatom's_Bader_charge_e": 1.24, "adatom's_Hirshfeld_moment_muB": 0.0, "change_in_the_work_function_eV": -0.63, "adatom's_rough_share_of_the_motion_along_the_path": 0.98, "atoms_around_the_adatom_A": "Mg 0.00 0.00 0.00; Si 1.39 1.33 -1.64; Si -1.30 -1.47 -1.61; Ni -0.27 0.20 -3.17; Ni -0.38 2.70 -1.74; Si 0.56 -2.00 -3.17; Ni 2.24 -0.39 -3.12; Ni 2.12 -2.88 -1.82; Si -1.87 1.82 -3.19; Ni -0.39 -3.70 -1.84"}, "saddle of the hop in another direction": {"energy_over_the_lowest_site_eV": 1.078, "nearest_neighbours_A": "1 Ni at 2.38, 1 Si at 2.61", "height_over_the_clean_slab's_outermost_atom_A": 2.08, "most_displaced_atom_of_the_slab": "Ni, by 0.88 Å", "adatom's_Bader_charge_e": 1.12, "adatom's_Hirshfeld_moment_muB": 0.0, "change_in_the_work_function_eV": -0.85, "adatom's_rough_share_of_the_motion_along_the_path": 0.96, "atoms_around_the_adatom_A": "Mg 0.00 0.00 0.00; Ni 0.40 0.88 -2.18; Si -0.57 -1.58 -2.00; Ni -2.16 0.01 -2.06; Ni 2.84 0.02 -2.11; Si 2.21 2.27 -2.12; Si 1.31 -0.85 -3.51; Si -0.38 3.31 -2.12; Si -1.20 0.98 -3.79"}}, "clean_surface": {"work_function_eV": {"r²SCAN+rVV10": 4.83, "rev-vdW-DF2": 4.97, "RPBE": 4.65}, "top_layer's_d_band_centre_from_the_Fermi_level_eV": {"r²SCAN+rVV10": {"Ni": -1.93}}}, "free_atom": {"moment_muB": {"r²SCAN+rVV10": 0.0, "rev-vdW-DF2": 0.0, "RPBE": 0.0}}, "notes_on_the_results": {"doubts": ["At the lowest site an atom far from the adatom has moved by 0.9 Å, so its energy probably depends on the cell's size.", "At the saddle of the hop in the easiest direction an atom far from the adatom has moved by 0.9 Å, so its energy probably depends on the cell's size.", "At the saddle of the hop in another direction an atom far from the adatom has moved by 0.8 Å, so its energy probably depends on the cell's size."]}, "run_times": ["r²SCAN+rVV10 relaxation of a clean slab (80 atoms): 416 s on 16 vCPUs (AMD EPYC).", "search for sites and paths on the learned potential PET-OMat-S v1.0.0 (81 atoms): 382 s on 8 vCPUs (AMD EPYC).", "r²SCAN+rVV10 single points that steer the search in the DFT code, 9 runs (81 atoms): 12 to 20 s each on one H100.", "search for sites and paths on the learned potential PET-MAD-S v1.6.0, corrected to the DFT points so far, 4 runs (81 atoms): 250 to 786 s each on 8 vCPUs (AMD EPYC).", "r²SCAN+rVV10 points that settle a minimum, and its search for lower states, in the DFT code, 2 runs (81 atoms): 40 to 41 s each on one H100.", "r²SCAN+rVV10 points that settle a saddle, and its search for lower states, in the DFT code, 3 runs (81 atoms): 42 to 60 s each on one H100.", "r²SCAN+rVV10 single point of a clean slab, with the search for lower states, in the DFT code (80 atoms): 361 s on 16 vCPUs (AMD EPYC).", "r²SCAN+rVV10 states of a free atom in the DFT code (1 atoms): 47 s on 8 vCPUs (AMD EPYC).", "r²SCAN+rVV10 single points for the adatom's vibrations in the DFT code, 3 runs (81 atoms): 22 to 27 s each on one H100.", "rev-vdW-DF2 relaxation of a clean slab, 2 runs (80 atoms): 69 to 359 s each on 16 vCPUs (AMD EPYC).", "rev-vdW-DF2 single point of a clean slab, with the search for lower states, in the DFT code (80 atoms): 268 s on 16 vCPUs (AMD EPYC).", "rev-vdW-DF2 states of a free atom in the DFT code (1 atoms): 15 s on 8 vCPUs (AMD EPYC).", "rev-vdW-DF2 points that settle a saddle, and its search for lower states, in the DFT code, 2 runs (81 atoms): 35 to 38 s each on one H100.", "rev-vdW-DF2 points that settle a minimum, and its search for lower states, in the DFT code, 2 runs (81 atoms): 30 to 35 s each on one H100.", "RPBE relaxation of a clean slab, 2 runs (80 atoms): 72 to 284 s each on 16 vCPUs (AMD EPYC).", "RPBE single point of a clean slab, with the search for lower states, in the DFT code (80 atoms): 242 s on 16 vCPUs (AMD EPYC).", "RPBE states of a free atom in the DFT code (1 atoms): 7 s on 8 vCPUs (AMD EPYC).", "RPBE points that settle a saddle, and its search for lower states, in the DFT code, 2 runs (81 atoms): 32 to 33 s each on one H100.", "RPBE points that settle a minimum, and its search for lower states, in the DFT code, 2 runs (81 atoms): 30 to 32 s each on one H100."]}